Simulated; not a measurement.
{"material": "amorphous SiO₂/largely crystalline HfO₂ with an oxide layer of Mo, at 3.6×10¹⁴ cations/cm²", "family": "thinner and thicker dipole layers between amorphous silica and largely crystalline hafnia", "design": {"dopant": "Mo", "codopant": null, "share": 50, "cations": 4}, "added_cations_1e14_per_cm2": {"Mo": 3.63}, "method": "Learned potentials made this structure. NEP89 quenched the two films, and PET-MAD relaxed them, and then, with every mass set to 25 u, melted the middle of the stack at 5000 K, held it at 3200 K for 4.5 ps, cooled it to 1400 K in 9 ps and then to 100 K, and relaxed it. r²SCAN at 500 eV (PAW, Γ point, dipole correction) then relaxed it for up to 12 steps, towards 0.12 eV/Å. Atoms tagged 0 stayed where the potentials put them, and those tagged 2 moved as one body. The undoped stacks' and crystalline oxides' values were calculated beforehand in the DFT code, with the same PAW files. A threshold shift is the vacuum step of a blank, which is the same stack with a layer of HfO₂, less this stack's. The blank's layer has as many cations as this one. What HSE06 adds to the blank is taken from a blank with eight. No cell was tested for whether bonds still join the silica to the hafnia.", "check_against_measurements": "At this dose the method failed its check. With La, Al and Y, mean shifts from the blank were 0.165 V off, where predicting no shift gives 0.166, though the three came out in the measured order. From the stack with no layer, which wasn't the check's zero, they were 0.05 V off. The measured values were interpolated or scaled from other doses, and the other elements and quantities are unchecked at this one. No measured shift was compared for Mo.", "limits": "There is no silicon channel, gate metal or fixed charge, and the layer was put at the interface by hand. The potentials have no explicit long-range electrostatics. PET-MAD's energies favour large dipoles more than r²SCAN's do, so it probably exaggerates differences between layers. The slab's free faces can set its gap. The melt's height is fixed by an assumed volume for each oxide, which the added thickness mostly repeats.", "note": "This is one small glass. Its step scatters from glass to glass by 0.6 to 1.2 V, depending on the layer, so only the mean of many is a prediction. A state's shares are as the DFT code divides it among the atoms, and another division would give other shares.", "zero_of_the_shifts": "The blank only adds HfO₂ to HfO₂, which should shift nothing, yet its vacuum step lies 0.21 ± 0.05 V from that of the stack with no layer, for an unknown cause. So the zero of these shifts is unsure by about that much, and those from the blank were mostly more negative than the measured ones. This layer's mean shift is negative from the blank and positive from the stack with no layer, so the calculation doesn't show which way it moves a threshold.", "r2SCAN": {"vacuum_step_hafnia_less_silica_eV": -1.469, "slab_gap_eV": 2.428, "highest_filled_state_shares": {"O": 0.93, "Si": 0.0, "Hf": 0.06, "Mo": 0.0}, "lowest_empty_state_shares": {"O": 0.37, "Si": 0.0, "Hf": 0.05, "Mo": 0.58}, "threshold_shift_V": 0.28, "largest_force_left_eV_per_angstrom": 0.078, "dopants": {"Mo": {"effective_coordination_number": 4.08, "oxygen_bond_angstrom": 1.805, "share_of_its_oxygens_on_Si": 0.16, "share_of_its_oxygens_on_Hf": 0.63}}, "Si_O_Si_bridges": 46, "oxygens_on_one_Si": 4, "O_O_bonds": 0}, "structure_from_the_learned_potentials": {"cell_angstrom": [10.5, 10.5, 29.0], "elements": "O O Si O O O O O O O Si O O O Si Si O O Si Si O O Si Si O O Si O Si Si O Si Si Si Si Si O Si Si O Si O Si O O O O O Si O O O O O O Si O O O O O O O Si O O Si O O O O O O Hf Hf Hf O O O Hf O O O O O Hf O O O Hf Hf Hf O O O Hf O O O O O Hf O O O O O O O Hf O O O O Hf O Hf O O Hf Hf O O O Hf O O O O O Hf O Hf Hf Hf Hf O Hf O O O Hf O Hf O O O O Mo O O O O O O Mo Mo O Mo O", "tags": "1010001011010010111101101000001110001111111110101111000010000010000101112211222121112211111212222121121221212212111112122111222222211112111222211111111111111111", "positions_angstrom": [[8.395, 8.768, 10.214], [10.096, 2.97, 6.288], [0.922, 9.611, 11.356], [10.276, 7.886, 8.411], [8.275, 9.634, 7.767], [0.673, 5.413, 7.529], [8.274, 4.402, 10.641], [6.567, 9.819, 5.622], [1.298, 6.366, 9.985], [1.349, 0.555, 11.931], [7.968, 6.648, 6.636], [5.922, 6.799, 13.926], [10.433, 0.871, 7.832], [6.603, 4.826, 8.628], [6.562, 7.121, 12.486], [10.237, 1.318, 6.277], [3.5, 1.088, 13.663], [10.008, 9.036, 18.026], [7.368, 1.392, 11.982], [2.115, 6.796, 11.328], [8.426, 7.992, 5.781], [3.707, 1.816, 11.181], [4.253, 0.773, 12.272], [3.906, 7.888, 8.187], [3.733, 6.989, 11.298], [9.047, 0.356, 5.653], [1.273, 0.52, 8.663], [5.052, 3.951, 6.807], [8.095, 9.594, 6.154], [8.754, 8.41, 8.719], [5.771, 3.578, 10.76], [4.398, 8.459, 11.116], [4.317, 3.048, 10.342], [2.573, 0.771, 6.123], [4.541, 2.48, 7.258], [5.128, 10.182, 6.288], [1.734, 8.294, 11.753], [1.144, 1.962, 11.159], [8.536, 9.016, 11.808], [8.071, 7.711, 12.631], [6.748, 4.789, 10.294], [5.873, 8.386, 11.718], [2.658, 4.239, 12.275], [3.336, 4.273, 10.778], [1.915, 5.66, 12.47], [2.347, 10.496, 7.559], [5.802, 1.179, 12.308], [4.578, 6.407, 8.038], [8.957, 3.046, 10.095], [10.102, 2.364, 10.961], [6.448, 5.992, 11.312], [7.783, 1.898, 10.46], [7.896, 7.128, 8.206], [5.435, 1.147, 6.97], [3.135, 2.264, 6.462], [9.962, 4.317, 7.25], [7.892, 10.408, 12.248], [4.354, 2.448, 8.864], [2.32, 7.533, 7.948], [6.473, 6.124, 6.279], [8.878, 5.3, 6.526], [1.109, 0.936, 5.442], [4.214, 8.7, 9.54], [0.96, 6.769, 8.423], [9.624, 3.639, 8.696], [4.681, 8.892, 7.173], [5.628, 5.337, 7.43], [1.664, 1.801, 9.596], [3.78, 10.468, 5.364], [10.07, 9.251, 12.095], [0.901, 2.7, 15.053], [0.938, 9.831, 9.735], [5.816, 5.683, 21.626], [7.07, 2.181, 23.207], [8.794, 3.92, 18.191], [6.211, 2.147, 19.519], [8.539, 5.685, 21.812], [5.816, 2.182, 21.625], [5.778, 0.432, 23.582], [6.098, 6.323, 15.883], [5.777, 7.438, 23.582], [4.769, 2.151, 18.08], [8.93, 3.534, 16.006], [1.567, 3.081, 12.219], [0.524, 3.934, 23.574], [9.655, 7.433, 22.1], [1.983, 0.386, 19.592], [2.579, 5.924, 18.012], [7.159, 7.387, 19.539], [3.546, 0.497, 18.286], [8.776, 0.355, 18.258], [7.073, 9.18, 23.207], [7.282, 0.42, 19.815], [3.291, 2.184, 21.821], [5.819, 9.178, 21.624], [9.653, 3.933, 22.099], [0.524, 0.433, 23.574], [4.592, 7.349, 19.65], [8.54, 9.182, 21.813], [7.314, 3.878, 19.747], [9.943, 7.41, 19.998], [4.403, 7.436, 22.112], [7.644, 7.363, 16.25], [8.22, 7.431, 23.63], [2.965, 3.933, 23.634], [2.0, 7.504, 19.742], [5.777, 3.936, 23.582], [2.025, 4.047, 19.666], [8.218, 3.933, 23.626], [1.815, 9.182, 23.207], [10.076, 5.729, 17.987], [0.523, 7.433, 23.574], [10.279, 0.468, 16.301], [2.236, 2.261, 17.993], [6.182, 5.528, 19.426], [2.768, 0.975, 16.087], [0.935, 2.29, 19.602], [0.566, 5.677, 21.618], [8.958, 4.999, 13.657], [1.817, 5.681, 23.206], [7.072, 5.683, 23.207], [9.972, 3.884, 19.934], [4.715, 0.465, 20.002], [10.334, 2.364, 17.888], [9.654, 0.434, 22.101], [3.288, 9.186, 21.821], [2.964, 0.434, 23.636], [3.289, 5.685, 21.82], [0.563, 2.181, 21.619], [8.22, 0.432, 23.629], [4.404, 0.434, 22.113], [9.965, 0.482, 19.901], [8.609, 7.416, 18.043], [0.804, 9.123, 19.516], [6.171, 9.237, 19.479], [4.405, 3.936, 22.11], [4.73, 3.967, 19.963], [3.574, 3.96, 18.227], [4.308, 7.318, 16.605], [0.565, 9.178, 21.619], [8.536, 2.182, 21.813], [1.817, 2.183, 23.206], [2.963, 7.433, 23.635], [0.867, 5.79, 19.505], [7.725, 2.101, 18.007], [2.332, 9.01, 17.829], [7.904, 2.404, 13.179], [6.608, 4.528, 15.055], [8.121, 3.788, 14.454], [3.321, 3.663, 16.156], [4.753, 9.361, 18.06], [3.845, 9.793, 11.835], [7.547, 9.323, 17.959], [5.414, 2.211, 15.201], [3.701, 3.813, 13.479], [1.03, 1.683, 16.394], [3.813, 2.52, 14.865], [5.134, 5.209, 17.706], [3.45, 7.6, 18.146], [7.577, 5.5, 17.873]]}, "structure_after_r2SCAN": {"cell_angstrom": [10.5, 10.5, 29.0], "elements": "O O Si O O O O O O O Si O O O Si Si O O Si Si O O Si Si O O Si O Si Si O Si Si Si Si Si O Si Si O Si O Si O O O O O Si O O O O O O Si O O O O O O O Si O O Si O O O O O O Hf Hf Hf O O O Hf O O O O O Hf O O O Hf Hf Hf O O O Hf O O O O O Hf O O O O O O O Hf O O O O Hf O Hf O O Hf Hf O O O Hf O O O O O Hf O Hf Hf Hf Hf O Hf O O O Hf O Hf O O O O Mo O O O O O O Mo Mo O Mo O", "tags": "1010001011010010111101101000001110001111111110101111000010000010000101112211222121112211111212222121121221212212111112122111222222211112111222211111111111111111", "positions_angstrom": [[8.407, 8.801, 10.208], [10.096, 2.97, 6.288], [0.983, 9.569, 11.335], [10.276, 7.886, 8.411], [8.275, 9.634, 7.767], [0.673, 5.413, 7.529], [8.287, 4.397, 10.64], [6.567, 9.819, 5.622], [1.311, 6.36, 9.98], [1.299, 0.53, 11.948], [7.968, 6.648, 6.636], [5.876, 6.903, 13.822], [10.433, 0.871, 7.832], [6.603, 4.826, 8.628], [6.563, 7.169, 12.399], [10.237, 1.318, 6.277], [3.692, 1.143, 13.627], [10.21, 9.261, 17.766], [7.507, 1.373, 11.922], [2.191, 6.78, 11.283], [8.426, 7.992, 5.781], [3.801, 1.781, 11.164], [4.391, 0.749, 12.234], [3.906, 7.888, 8.187], [3.819, 6.941, 11.232], [9.047, 0.356, 5.653], [1.273, 0.52, 8.663], [5.052, 3.951, 6.807], [8.095, 9.594, 6.154], [8.754, 8.41, 8.719], [5.808, 3.56, 10.765], [4.402, 8.461, 11.082], [4.357, 3.034, 10.331], [2.573, 0.771, 6.123], [4.541, 2.48, 7.258], [5.128, 10.182, 6.288], [1.917, 8.313, 11.672], [1.161, 1.949, 11.173], [8.63, 8.994, 11.799], [8.068, 7.73, 12.615], [6.764, 4.78, 10.282], [5.925, 8.41, 11.563], [2.726, 4.24, 12.205], [3.344, 4.253, 10.688], [1.981, 5.653, 12.43], [2.347, 10.496, 7.559], [5.958, 1.052, 12.197], [4.578, 6.407, 8.038], [8.993, 3.059, 10.088], [10.148, 2.454, 11.001], [6.476, 5.991, 11.284], [7.861, 1.872, 10.385], [7.896, 7.128, 8.206], [5.435, 1.147, 6.97], [3.135, 2.264, 6.462], [9.962, 4.317, 7.25], [8.184, 10.463, 12.256], [4.354, 2.448, 8.864], [2.32, 7.533, 7.948], [6.473, 6.124, 6.279], [8.878, 5.3, 6.526], [1.109, 0.936, 5.442], [4.138, 8.744, 9.527], [0.96, 6.769, 8.423], [9.624, 3.639, 8.696], [4.681, 8.892, 7.173], [5.628, 5.337, 7.43], [1.677, 1.782, 9.614], [3.78, 10.468, 5.364], [10.191, 8.996, 12.053], [1.189, 2.933, 14.876], [0.943, 9.824, 9.724], [6.072, 5.902, 21.371], [7.327, 2.4, 22.952], [8.999, 4.139, 17.921], [6.432, 2.364, 19.261], [8.796, 5.904, 21.557], [6.073, 2.401, 21.37], [6.035, 0.651, 23.327], [6.28, 6.46, 15.746], [6.034, 7.657, 23.326], [4.965, 2.361, 17.857], [9.163, 3.695, 15.78], [1.684, 3.039, 12.222], [0.78, 4.153, 23.318], [9.912, 7.652, 21.845], [2.206, 0.602, 19.343], [2.762, 6.12, 17.793], [7.386, 7.596, 19.24], [3.755, 0.7, 18.047], [8.985, 0.588, 18.016], [7.33, 9.399, 22.952], [7.525, 0.642, 19.565], [3.548, 2.403, 21.566], [6.076, 9.397, 21.369], [9.91, 4.152, 21.844], [0.781, 0.652, 23.319], [4.821, 7.56, 19.423], [8.797, 9.401, 21.558], [7.551, 4.112, 19.479], [10.187, 7.632, 19.738], [4.66, 7.655, 21.856], [7.784, 7.612, 15.995], [8.477, 7.65, 23.375], [3.222, 4.152, 23.378], [2.228, 7.721, 19.511], [6.034, 4.155, 23.327], [2.24, 4.258, 19.46], [8.475, 4.152, 23.371], [2.072, 9.401, 22.952], [10.259, 5.937, 17.731], [0.78, 7.652, 23.319], [10.509, 0.668, 15.987], [2.417, 2.504, 17.763], [6.408, 5.748, 19.182], [3.002, 1.139, 15.944], [1.133, 2.504, 19.355], [0.823, 5.896, 21.362], [9.216, 5.029, 13.382], [2.074, 5.9, 22.951], [7.329, 5.902, 22.952], [10.197, 4.099, 19.664], [4.97, 0.68, 19.751], [10.502, 2.489, 17.651], [9.911, 0.653, 21.846], [3.545, 9.405, 21.566], [3.221, 0.653, 23.381], [3.546, 5.904, 21.565], [0.82, 2.4, 21.364], [8.477, 0.651, 23.374], [4.661, 0.653, 21.858], [10.194, 0.688, 19.656], [8.807, 7.649, 17.727], [1.019, 9.333, 19.255], [6.398, 9.461, 19.222], [4.662, 4.155, 21.855], [4.969, 4.19, 19.719], [3.766, 4.187, 18.012], [4.481, 7.51, 16.402], [0.822, 9.398, 21.364], [8.793, 2.401, 21.558], [2.074, 2.402, 22.95], [3.22, 7.652, 23.38], [1.085, 6.004, 19.24], [7.907, 2.32, 17.749], [2.53, 9.213, 17.588], [7.99, 2.461, 13.066], [6.858, 4.723, 14.813], [8.325, 3.901, 14.237], [3.594, 3.844, 15.961], [4.944, 9.56, 17.841], [3.908, 9.775, 11.881], [7.745, 9.564, 17.694], [5.689, 2.368, 14.99], [3.887, 3.865, 13.306], [1.253, 1.863, 16.175], [4.064, 2.633, 14.723], [5.328, 5.429, 17.486], [3.653, 7.815, 17.935], [7.754, 5.696, 17.545]]}, "run_times": ["melt and quench of 2 cells with the learned potential PET-MAD, 64 runs (160 atoms): 2,015 to 5,347 s each on 4 vCPUs (AMD EPYC, Intel Xeon).", "r²SCAN relaxation, 128 runs (160 atoms): 120 to 696 s each on 16 vCPUs (AMD EPYC, Intel Xeon).", "HSE06 single point, 4 runs (160 atoms): 704 to 788 s each on 16 vCPUs (AMD EPYC, Intel Xeon)."]}